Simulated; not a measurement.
{"material": "amorphous SiO₂/largely crystalline HfO₂ with an oxide layer of Ra", "family": "dipole layers between amorphous silica and largely crystalline hafnia", "design": {"dopant": "Ra", "codopant": null, "share": 50}, "added_cations_1e14_per_cm2": {"Ra": 7.26}, "method": "Learned potentials made this structure. NEP89 quenched the two films, and PET-MAD relaxed them, and then, with every mass set to 25 u, melted the middle of the stack at 5000 K, held it at 3200 K for 4.5 ps, cooled it to 1400 K in 9 ps and then to 100 K, and relaxed it. r²SCAN at 500 eV (PAW, Γ point, dipole correction) then relaxed it for up to 12 steps, towards 0.12 eV/Å. Atoms tagged 0 stayed where the potentials put them, and those tagged 2 moved as one body. The undoped stacks' and crystalline oxides' values were calculated beforehand in the DFT code, with the same PAW files. A threshold shift is the vacuum step of a blank, which is the same stack with a layer of HfO₂, less this stack's.", "check_against_measurements": "This method missed its check: for six elements, differences between mean shifts were 0.32 V off, where 0.25 was allowed and predicting no change gives 0.44. That supports a large change's direction, and not its size. The other quantities are unchecked. No measured shift was compared for Ra.", "limits": "There is no silicon channel, gate metal or fixed charge, and the layer was put at the interface by hand. The potentials have no explicit long-range electrostatics. PET-MAD's energies favour large dipoles more than r²SCAN's do, so it probably exaggerates differences between layers. The slab's free faces can set its gap. The melt's height is fixed by an assumed volume for each oxide, which the added thickness mostly repeats.", "note": "This is one small glass. Its step scatters from glass to glass by 0.6 to 1.2 V, depending on the layer, so only the mean of many is a prediction. A state's shares are as the DFT code divides it among the atoms, and another division would give other shares.", "zero_of_the_shifts": "The blank only adds HfO₂ to HfO₂, which should shift nothing, yet its vacuum step lies 0.26 ± 0.05 V from that of the stack with no layer, for an unknown cause. So the zero of these shifts is unsure by about that much, and those from the blank were mostly more negative than the measured ones.", "threshold_shift_of_all_cells_V": {"mean": -1.057, "standard_error": 0.083, "cells": 127, "mean_from_the_stack_with_no_layer": -0.793}, "r2SCAN": {"vacuum_step_hafnia_less_silica_eV": 0.047, "slab_gap_eV": 3.577, "highest_filled_state_shares": {"Si": 0.0, "O": 0.95, "Hf": 0.05, "Ra": 0.01}, "lowest_empty_state_shares": {"Si": 0.27, "O": 0.68, "Hf": 0.01, "Ra": 0.03}, "threshold_shift_V": -1.673, "largest_force_left_eV_per_angstrom": 0.053, "dopants": {"Ra": {"effective_coordination_number": 5.76, "oxygen_bond_angstrom": 2.788, "share_of_its_oxygens_on_Si": 0.26, "share_of_its_oxygens_on_Hf": 0.74}}, "Si_O_Si_bridges": 45, "oxygens_on_one_Si": 6, "O_O_bonds": 0}, "structure_from_the_learned_potentials": {"cell_angstrom": [10.5, 10.5, 30.0], "elements": "Si Si O O Si O O Si O Si Si Si O O O O Si Si O O O O Si O O O O O Si O Si O O O O O Si O Si O Si O O O O O O O O O Si O Si Si Si Si O Si O O O O O Si Si O O O O O O Si O O O O O O Hf O O O O O Hf O O Hf O Hf O O Hf O O O Hf Hf O Hf Hf O O Hf O O O O Hf Hf O Hf Hf Hf O O O O Hf O O O O O O O Hf O Hf Hf O O Hf O O O O Hf Hf Hf O Hf O O O O O O Ra Ra O O Ra O Ra Ra Ra Ra O Ra", "tags": "1001111011100101110100101010010110101001110001111110100011100001001110101122122121122222211111211212222112122221212111122211111121222121212111221111111111111111", "positions_angstrom": [[6.963, 5.998, 11.376], [10.06, 7.42, 6.31], [2.42, 7.739, 7.448], [3.429, 8.078, 9.828], [8.813, 0.864, 11.926], [0.77, 3.298, 9.637], [7.09, 6.516, 9.833], [6.4, 3.985, 6.856], [5.21, 10.369, 10.414], [3.195, 2.654, 12.881], [8.168, 6.428, 14.264], [7.18, 6.887, 6.003], [9.618, 8.591, 7.362], [7.598, 0.971, 10.806], [2.889, 2.609, 8.372], [0.466, 9.47, 9.64], [0.454, 3.234, 11.226], [7.833, 5.108, 9.358], [6.654, 5.325, 5.914], [1.266, 6.534, 9.866], [2.307, 5.9, 5.652], [6.117, 7.909, 5.273], [4.098, 5.13, 11.47], [0.992, 3.598, 6.846], [4.148, 4.403, 10.026], [8.722, 7.001, 5.444], [9.659, 7.42, 10.941], [6.251, 1.048, 8.42], [8.091, 9.01, 7.726], [8.583, 4.865, 14.443], [3.432, 8.661, 8.298], [2.403, 0.486, 10.583], [4.131, 1.661, 12.011], [0.709, 1.144, 8.294], [5.433, 5.94, 11.836], [4.889, 4.062, 7.426], [10.34, 6.03, 10.406], [2.571, 5.163, 8.127], [4.986, 8.916, 5.898], [1.402, 8.332, 11.74], [1.565, 0.093, 9.231], [9.637, 9.95, 11.828], [0.806, 8.001, 5.406], [0.138, 6.085, 7.071], [6.625, 2.439, 6.275], [8.151, 1.0, 13.353], [7.737, 6.606, 12.627], [0.043, 4.827, 11.546], [9.801, 2.154, 11.562], [9.414, 5.372, 9.276], [2.319, 7.382, 10.773], [2.778, 10.134, 8.291], [10.482, 8.834, 11.055], [1.266, 2.675, 8.181], [3.678, 4.028, 8.492], [6.469, 0.862, 6.795], [2.954, 6.241, 11.728], [3.859, 0.16, 11.35], [9.427, 7.367, 14.594], [7.447, 4.266, 8.055], [7.717, 10.283, 6.739], [4.834, 8.659, 7.504], [3.55, 8.438, 5.211], [6.654, 0.189, 9.731], [1.484, 5.181, 6.901], [7.299, 7.582, 7.489], [1.704, 2.912, 12.243], [7.63, 9.464, 9.23], [6.886, 6.901, 15.13], [5.354, 0.035, 5.87], [3.832, 9.563, 12.47], [2.321, 7.546, 5.833], [6.584, 9.051, 18.349], [2.581, 0.942, 21.165], [3.696, 4.471, 24.738], [6.141, 7.965, 24.785], [2.274, 7.952, 21.215], [6.461, 6.213, 22.973], [7.578, 0.965, 23.253], [10.195, 7.487, 20.565], [3.74, 6.21, 22.777], [7.175, 0.867, 21.014], [4.227, 8.563, 16.206], [8.994, 9.713, 22.776], [7.578, 4.464, 23.259], [8.948, 7.965, 24.734], [3.695, 0.966, 24.728], [2.329, 7.962, 23.255], [6.136, 0.96, 24.778], [2.031, 4.562, 17.518], [3.752, 1.087, 17.541], [3.532, 8.76, 18.616], [4.572, 2.243, 16.078], [4.967, 8.313, 20.876], [8.942, 0.967, 24.73], [7.359, 7.619, 21.072], [4.939, 9.927, 17.55], [10.242, 6.213, 24.362], [3.774, 3.682, 17.291], [2.329, 4.464, 23.259], [4.994, 9.711, 24.357], [6.46, 2.715, 22.971], [1.214, 9.714, 22.975], [1.387, 6.258, 20.548], [4.53, 5.55, 19.65], [6.14, 4.46, 24.789], [2.792, 6.062, 16.246], [8.988, 2.718, 22.777], [4.992, 6.212, 24.365], [2.326, 0.965, 23.258], [3.739, 2.721, 22.779], [5.397, 6.398, 21.101], [7.581, 7.963, 23.259], [8.659, 1.311, 19.687], [1.21, 6.212, 22.968], [8.948, 1.168, 17.774], [8.78, 9.666, 19.83], [0.722, 4.039, 16.224], [0.49, 3.098, 20.708], [8.946, 4.471, 24.735], [3.742, 9.711, 22.773], [1.209, 2.714, 22.968], [4.976, 0.101, 19.703], [8.284, 6.082, 18.479], [9.165, 3.205, 19.707], [2.199, 4.446, 21.175], [3.282, 9.658, 20.476], [3.949, 4.099, 12.702], [10.241, 9.712, 24.364], [8.605, 6.017, 20.399], [0.891, 7.961, 24.785], [0.885, 0.965, 24.786], [4.991, 2.713, 24.364], [10.316, 5.009, 20.831], [0.889, 4.461, 24.785], [1.419, 3.19, 18.962], [3.698, 7.964, 24.727], [6.621, 9.464, 20.317], [10.24, 2.714, 24.362], [2.534, 7.829, 17.156], [6.138, 3.432, 15.93], [10.464, 9.479, 20.876], [6.465, 9.712, 22.965], [8.988, 6.215, 22.776], [3.312, 2.307, 14.448], [1.045, 8.802, 16.506], [1.607, 6.337, 18.562], [1.326, 9.708, 19.53], [4.488, 2.757, 20.221], [8.975, 8.362, 17.163], [5.705, 0.531, 15.966], [7.497, 4.467, 10.886], [5.872, 9.248, 13.974], [7.026, 4.912, 21.031], [0.988, 5.849, 14.209], [5.506, 5.84, 17.113], [8.712, 3.747, 17.015], [6.889, 3.181, 13.395], [10.329, 1.116, 20.785], [1.17, 0.845, 17.395]]}, "structure_after_r2SCAN": {"cell_angstrom": [10.5, 10.5, 30.0], "elements": "Si Si O O Si O O Si O Si Si Si O O O O Si Si O O O O Si O O O O O Si O Si O O O O O Si O Si O Si O O O O O O O O O Si O Si Si Si Si O Si O O O O O Si Si O O O O O O Si O O O O O O Hf O O O O O Hf O O Hf O Hf O O Hf O O O Hf Hf O Hf Hf O O Hf O O O O Hf Hf O Hf Hf Hf O O O O Hf O O O O O O O Hf O Hf Hf O O Hf O O O O Hf Hf Hf O Hf O O O O O O Ra Ra O O Ra O Ra Ra Ra Ra O Ra", "tags": "1001111011100101110100101010010110101001110001111110100011100001001110101122122121122222211111211212222112122221212111122211111121222121212111221111111111111111", "positions_angstrom": [[6.923, 6.055, 11.374], [10.06, 7.42, 6.31], [2.42, 7.739, 7.448], [3.417, 8.042, 9.803], [8.782, 0.884, 11.921], [0.72, 3.328, 9.586], [6.982, 6.508, 9.793], [6.4, 3.985, 6.856], [5.173, 10.398, 10.391], [3.084, 2.629, 12.862], [8.032, 6.563, 14.215], [7.18, 6.887, 6.003], [9.618, 8.591, 7.362], [7.58, 0.972, 10.783], [2.889, 2.609, 8.372], [0.464, 9.45, 9.604], [0.381, 3.262, 11.176], [7.803, 5.129, 9.369], [6.654, 5.325, 5.914], [1.247, 6.545, 9.841], [2.307, 5.9, 5.652], [6.117, 7.909, 5.273], [4.062, 5.098, 11.476], [0.992, 3.598, 6.846], [4.145, 4.385, 10.016], [8.722, 7.001, 5.444], [9.619, 7.454, 10.877], [6.251, 1.048, 8.42], [8.091, 9.01, 7.726], [8.376, 4.978, 14.299], [3.432, 8.661, 8.298], [2.376, 0.496, 10.564], [4.053, 1.575, 12.097], [0.709, 1.144, 8.294], [5.412, 5.858, 11.852], [4.889, 4.062, 7.426], [10.307, 6.062, 10.363], [2.571, 5.163, 8.127], [4.986, 8.916, 5.898], [1.359, 8.316, 11.724], [1.552, 0.084, 9.226], [9.649, 10.003, 11.773], [0.806, 8.001, 5.406], [0.138, 6.085, 7.071], [6.625, 2.439, 6.275], [8.121, 0.993, 13.34], [7.619, 6.837, 12.56], [-0.017, 4.85, 11.484], [9.738, 2.186, 11.514], [9.368, 5.444, 9.215], [2.3, 7.379, 10.777], [2.778, 10.134, 8.291], [10.462, 8.849, 11.038], [1.266, 2.675, 8.181], [3.678, 4.028, 8.492], [6.469, 0.862, 6.795], [2.918, 6.209, 11.705], [3.815, 0.12, 11.343], [9.319, 7.436, 14.574], [7.447, 4.266, 8.055], [7.717, 10.283, 6.739], [4.834, 8.659, 7.504], [3.55, 8.438, 5.211], [6.63, 0.189, 9.744], [1.484, 5.181, 6.901], [7.299, 7.582, 7.489], [1.645, 2.927, 12.147], [7.596, 9.46, 9.211], [6.761, 7.057, 15.084], [5.354, 0.035, 5.87], [3.755, 9.422, 12.34], [2.321, 7.546, 5.833], [6.155, 9.15, 18.343], [2.159, 1.145, 21.156], [3.274, 4.677, 24.712], [5.719, 8.171, 24.759], [1.786, 8.19, 21.186], [6.039, 6.419, 22.947], [7.156, 1.171, 23.227], [9.773, 7.644, 20.472], [3.318, 6.416, 22.751], [6.752, 1.075, 20.962], [3.907, 8.599, 16.225], [8.573, 9.919, 22.75], [7.156, 4.67, 23.233], [8.527, 8.172, 24.708], [3.273, 1.172, 24.702], [1.907, 8.168, 23.229], [5.714, 1.167, 24.752], [1.779, 4.633, 17.521], [3.295, 1.168, 17.455], [3.077, 8.917, 18.609], [4.256, 2.343, 16.088], [4.532, 8.517, 20.875], [8.52, 1.173, 24.704], [6.925, 7.79, 21.031], [4.504, 10.034, 17.544], [9.821, 6.419, 24.336], [3.548, 3.798, 17.332], [1.907, 4.67, 23.233], [4.572, 9.917, 24.331], [6.038, 2.921, 22.945], [0.793, 9.92, 22.949], [0.961, 6.436, 20.53], [4.219, 5.767, 19.591], [5.718, 4.666, 24.763], [2.439, 6.128, 16.219], [8.566, 2.924, 22.751], [4.57, 6.418, 24.339], [1.904, 1.171, 23.232], [3.317, 2.927, 22.752], [4.998, 6.61, 21.071], [7.159, 8.169, 23.233], [8.283, 1.455, 19.667], [0.788, 6.419, 22.942], [8.518, 1.231, 17.749], [8.371, 9.827, 19.838], [0.521, 4.0, 16.224], [0.148, 3.229, 20.636], [8.525, 4.677, 24.709], [3.32, 9.917, 22.746], [0.787, 2.92, 22.942], [4.555, 0.276, 19.652], [7.889, 6.204, 18.447], [8.86, 3.328, 19.6], [1.813, 4.652, 21.157], [2.852, 9.873, 20.421], [3.91, 4.031, 12.665], [9.82, 9.918, 24.338], [8.21, 6.181, 20.353], [0.469, 8.167, 24.759], [0.463, 1.171, 24.76], [4.569, 2.92, 24.338], [9.917, 5.15, 20.792], [0.468, 4.667, 24.759], [1.144, 3.263, 18.951], [3.276, 8.17, 24.701], [6.203, 9.649, 20.271], [9.818, 2.92, 24.336], [2.171, 7.896, 17.154], [5.833, 3.493, 15.829], [10.09, 9.655, 20.834], [6.043, 9.918, 22.939], [8.566, 6.421, 22.75], [3.049, 2.341, 14.428], [0.717, 8.884, 16.502], [1.292, 6.416, 18.566], [0.894, 9.971, 19.475], [4.058, 2.94, 20.159], [8.607, 8.585, 17.164], [5.347, 0.618, 15.985], [7.536, 4.532, 10.914], [5.642, 9.275, 14.084], [6.658, 5.081, 21.07], [0.758, 5.79, 14.181], [5.237, 6.028, 17.033], [8.422, 3.882, 16.958], [6.732, 3.168, 13.398], [9.912, 1.279, 20.828], [0.705, 1.016, 17.133]]}, "run_times": ["melt and quench of 2 cells with the learned potential PET-MAD, 64 runs (160 atoms): 1,939 to 7,159 s each on 4 vCPUs (AMD EPYC, Intel Xeon).", "r²SCAN relaxation, 127 runs (160 atoms): 325 to 2,593 s each on 16 vCPUs (AMD EPYC, Intel Xeon).", "HSE06 single point, 4 runs (160 atoms): 514 to 801 s each on 16 vCPUs (AMD EPYC, Intel Xeon)."]}